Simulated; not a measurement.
{"formula": "Rb2BaNpS4", "space_group": "P2/m", "property": "Bader charges", "method": {"name": "r²SCAN+rVV10, with Bader's analysis of the density", "program": "our DFT code", "known_error": "In our tests on over 100 crystals, our DFT code's and VASP's mean charges of an element differed by 0.01 e in the median, and by about 0.3 e at most, in perchlorates, where our DFT code's match a calculation with all the electrons."}, "notes": ["A Bader charge is not an oxidation state: in a salt it's usually smaller, and in an alloy it also counts how the atoms share the space.", "Our own script averages the atoms' charges, and gives any maximum of the density on a bond between two like atoms of a non-metal or metalloid to those atoms.", "The values leave out spin–orbit coupling.", "The remaining notes are on the crystal's structure and ground state.", "A partly filled 5f shell has several states in r²SCAN, and a calculation can end in one that is up to 0.1 eV per atom above the lowest, with another gap and another ranking of the magnetic orders.", "The ground state's moments on neptunium are the spins alone, without the orbital moments that spin–orbit coupling brings. The real moments on neptunium, and their order, may be quite different, or they may vanish.", "r²SCAN puts the filled 5f levels of neptunium too high and the empty ones too low, so the real gap may be much wider than r²SCAN's.", "r²SCAN+rVV10 can choose the wrong magnetic order, or give one to a crystal that really has none."], "caution": "The crystal's structure or ground state is in some doubt; see the notes after the results.", "values": {"mean_charges_e": {"Rb": 0.8, "Ba": 1.44, "Np": 2.07, "S": -1.28}, "mean_basin_volumes_Å3": {"Rb": 29.3, "Ba": 26.9, "Np": 20.2, "S": 35.1}}, "structure": {"cell": {"a": 7.663, "b": 4.262, "c": 7.925, "beta": 107.99}, "sites": [["Rb", "1a", 0, 0, 0], ["Rb", "1e", 0.5, 0.5, 0], ["Ba", "1f", 0, 0.5, 0.5], ["Np", "1g", 0.5, 0, 0.5], ["S", "2m", 0.2771, 0, 0.7009], ["S", "2n", 0.2954, 0.5, 0.3055]], "relaxed_in": "r²SCAN+rVV10", "starting_structure": "a calculated one from the Alexandria database"}, "ground_state": {"method": "r²SCAN+rVV10", "program": "our DFT code", "energy_above_hull_meV_per_atom": 37, "magnetic_order": "ferromagnetic", "kind_of_order_is_decided_in_this_method": false}, "notes_on_the_results": {"notes": ["The remaining notes are on the crystal's structure and ground state.", "The magnetic order is undecided, since the lowest states are too close to rank with confidence."]}, "run_times": {"this_property": ["Our DFT code, r²SCAN+rVV10 single point with Bader charges (8 atoms, 160 k-points, spin-polarised): 36 s on 16 vCPUs (Intel Xeon)."]}}